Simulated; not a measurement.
{"formula": "SrMg3SiN4", "space_group": "I4_1/a", "property": "the gap, split-off energies, and Rashba and valley splittings of an insulator", "method": {"name": "a study of the band edges with spin–orbit coupling, starting from the crystal as relaxed in r²SCAN", "program": "dft", "settings": {"functional": "r2SCAN"}, "run_in": "r²SCAN with spin–orbit coupling", "as_run": ["The DFT code calculated the crystal again in r²SCAN with spin–orbit coupling, self-consistently and with no atom moved."], "in_general": "The DFT code finds the band edges self-consistently with spin–orbit coupling, on the ground state's structure. A Rashba or other linear coefficient is half the slope at which the spins' branches part, from where time reversal joins them. In r²SCAN, split-off energies lie typically 5% under the measurements in Carrier and Wei (arXiv:cond-mat/0403409). One giant Rashba splitting matches Sakano's photoemission (arXiv:1205.3005). The gaps are too narrow. The DFT code gives the levels and spins. Our own scripts take their differences and slopes, and take the crystal field out of a split-off energy by Hopfield's model."}, "notes": ["The DFT code calculated the crystal again in r²SCAN with spin–orbit coupling, self-consistently and with no atom moved.", "The crystal has an inversion, which with time reversal keeps every level twofold, so no band's spins are split."], "structure": {"origin_choice": 2, "cell": {"a": 11.519, "c": 13.543}, "sites": [["Sr", "16f", 0.2393, 0.0113, 0.3248], ["Mg", "16f", 0.0032, 0.3898, 0.8204], ["Mg", "16f", 0.0213, 0.4104, 0.5604], ["Mg", "16f", 0.0264, 0.4044, 0.0621], ["Si", "16f", 0.0358, 0.427, 0.3064], ["N", "16f", 0.0436, 0.096, 0.4171], ["N", "16f", 0.0531, 0.0767, 0.2001], ["N", "16f", 0.0804, 0.0749, 0.6856], ["N", "16f", 0.0934, 0.086, 0.9485]], "relaxed_in": "r²SCAN", "starting_structure": "a measured one from the Crystallography Open Database"}, "values": {"band_gap_with_spin–orbit_coupling_in_r²SCAN_in_eV": 3.16, "split-off_energy_of_the_valence_edge_in_r²SCAN_in_eV": null, "spin_splitting_at_the_valence_edge_in_r²SCAN_in_meV": 0, "linear_coefficient_of_the_valence_edge's_spin_splitting_in_r²SCAN_in_eV_Å": 0, "share_of_Rashba's_pattern_in_the_valence_edge's_spins_in_r²SCAN_in_%": 0, "share_of_the_valence_edge's_spins_on_one_axis_in_r²SCAN_in_%": null, "overall_share_of_the_valence_edge's_spins_on_one_axis_in_r²SCAN_in_%": null, "split-off_energy_of_the_conduction_edge_in_r²SCAN_in_eV": null, "spin_splitting_at_the_conduction_edge_in_r²SCAN_in_meV": 0, "linear_coefficient_of_the_conduction_edge's_spin_splitting_in_r²SCAN_in_eV_Å": 0, "share_of_Rashba's_pattern_in_the_conduction_edge's_spins_in_r²SCAN_in_%": 0, "share_of_the_conduction_edge's_spins_on_one_axis_in_r²SCAN_in_%": null, "overall_share_of_the_conduction_edge's_spins_on_one_axis_in_r²SCAN_in_%": null, "valley_splitting_of_the_valence_edge_in_r²SCAN_in_meV": 0}, "notes_on_the_results": {"notes": ["Band gap with the coupling: 3.16 eV, indirect, from a point near k = (0, 0, 0.92) to Γ, against 3.16 eV without it. Here k is in the reciprocal axes of the conventional cell.", "Without the coupling, neither edge is a threefold level that lies clear of the other bands, so no split-off energy is given."]}, "run_times": {"this_calculation": ["r²SCAN+SOC single point with band energies (72 atoms, 16 k-points, with a search for the band edges over many further k-points): 93 s on 16 vCPUs (AMD EPYC)."]}}